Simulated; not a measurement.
{"formula": "Sr8Rh3Ag2", "space_group": "Cmmm", "property": "relaxed structure and formation energy", "method": {"name": "r²SCAN", "program": "dft", "known_error": "On alloys and other crystals with few anions or none in our tests, it missed measured formation enthalpies by 0.05 eV per atom and volumes by 1.5% on average. Its competing phases and elements may have used any of our builds. Put on one zero, their energies agreed within 0.13 meV per atom in nine of ten, but about one magnetic run in fifty ended in another state."}, "notes": ["A learned potential took the relaxation's first steps, and DFT finished it. No distortion of lower symmetry was looked for, except any that an order of spins or orbitals brings, so the crystal may be unstable against one.", "The hull is built from a list of measured and predicted phases of these elements, in the same method. Most of those were relaxed by a learned potential and then loosely by DFT, which in a few left the potential's cell as it was.", "In our tests the cohesive energies of 22 transition metals missed by 0.4 eV per atom on average, and a compound carries its elements' errors in proportion.", "The states at the Fermi level are averaged over about 0.1 eV.", "A label such as Sr1 counts that element's sites, in the structure's order.", "The formation energy is relative to fcc Sr (ferromagnetic in r²SCAN, unlike the real metal; the moments lower that metal by about 8 meV per Sr atom), fcc Rh and fcc Ag.", "Our list of phases has no other structure of this formula, so none was compared."], "structure": {"cell": {"a": 10.543, "b": 15.223, "c": 5.261}, "sites": [["Sr", "4i", 0, 0.1165, 0], ["Sr", "4i", 0, 0.3867, 0], ["Sr", "8q", 0.2437, 0.3854, 0.5], ["Rh", "2c", 0.5, 0, 0.5], ["Rh", "4g", 0.249, 0, 0], ["Ag", "4j", 0, 0.2505, 0.5]], "relaxed_in": "r²SCAN", "before_relaxation": {"source": "a calculated one from the Alexandria database", "space_group": "Cmmm", "cell": {"a": 10.603, "b": 15.332, "c": 5.307}, "sites": [["Sr", "4i", 0, 0.1164, 0], ["Sr", "4i", 0, 0.3863, 0], ["Sr", "8q", 0.2435, 0.3851, 0.5], ["Rh", "2c", 0.5, 0, 0.5], ["Rh", "4g", 0.2481, 0, 0], ["Ag", "4j", 0, 0.2495, 0.5]]}}, "values": {"formation_energy_eV_per_atom": -0.154, "energy_above_hull_meV_per_atom": 82, "cohesive_energy_eV_per_atom": 2.96, "band_gap_eV": 0.0, "states_at_fermi_level_per_eV_per_atom": 0.41, "unenhanced_sommerfeld_coefficient_mJ_per_K2_per_mol_of_atoms": 0.96, "density_g_per_cm3": 4.82, "volume_Å3_per_atom": 32.47, "magnetic_order": "none", "dimensions_of_bonding": 3, "is_polar": false, "nearest_neighbours_Å": {"Sr–Rh": 3.11, "Sr–Ag": 3.29}, "neighbours": {"Sr1": "2 Rh at 3.17 Å, 2 Ag at 3.33 Å and 6 Sr (1 at 3.55, 4 at 3.77 and 1 at 4.11 Å)", "Sr2": "4 Rh (2 at 3.15 and 2 at 3.16 Å), 2 Ag at 3.35 Å and 6 Sr (1 at 3.45, 4 at 3.68 and 1 at 4.11 Å)", "Sr3": "3 Rh (1 at 3.11 and 2 at 3.16 Å), 2 Ag at 3.29 and 3.40 Å and 5 Sr (1 at 3.49, 2 at 3.68 and 2 at 3.77 Å)", "Rh1": "8 Sr (4 at 3.11 and 4 at 3.15 Å) [cube]", "Rh2": "8 Sr (6 at 3.16 and 2 at 3.17 Å) [cube]", "Ag": "8 Sr at 3.29 to 3.40 Å"}, "shortest_distances_of_other_pairs_Å": {"Rh–Rh": 3.73, "Rh–Ag": 3.8}, "lowest_mixture_of_other_formulas": [{"formula": "Sr5Rh2Ag", "space_group": "I4/mcm", "share_of_atoms": 0.923, "formation_energy_eV_per_atom": -0.232, "structure_is_by_analogy": true}, {"formula": "SrAg", "space_group": "Pnma", "share_of_atoms": 0.077, "formation_energy_eV_per_atom": -0.289, "structure_is_from": "the Materials Project"}], "energy_above_that_mixture_meV_per_atom": 82}, "notes_on_the_results": {"notes": ["No lower state came from starting with parallel or opposed spins."]}, "run_times": {"relaxation_and_ground_state": ["The learned potential PET-MAD, first guess at the structure, which DFT may not use (13 atoms): 10 s on 4 vCPUs (AMD EPYC).", "r²SCAN single point, 4 runs (13 atoms): from 17 s (105 k-points, light settings) to 41 s (32 k-points, spin-polarised) on 4 vCPUs (Intel Xeon), summing to 93 s.", "r²SCAN single point, 10 runs: from 8 s (13 atoms, 105 k-points, spin-polarised, light settings) to 2.0 min (26 atoms, 48 k-points, spin-polarised, light settings) on 16 vCPUs, summing to 7.2 min.", "r²SCAN relaxation (13 atoms, 96 k-points, 4 steps): 16 s on 16 vCPUs (Intel Xeon).", "r²SCAN single point with band energies (13 atoms, 120 k-points, bands at 116 k-points): 30 s on 16 vCPUs (Intel Xeon).", "Together these used 2.2 vCPU-hours."]}}